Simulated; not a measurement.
{"formula": "Y4PtZn", "space_group": "F-43m", "property": "optical response and colour of a metal", "method": {"name": "r²SCAN", "program": "dft", "known_error": "In our tests on 21 metals, its reflectance near 633 nm missed the measured one by 4 percentage points in the median, but by 19 to 28 in copper, TiN and AuAl₂, and in an earlier test by 38 in VN."}, "notes": ["The spectrum is that of independent particles, without local fields or spin–orbit coupling. The free electrons' damping isn't calculated, but taken as 0.1 eV. The transitions between bands are smeared by 0.1 eV, and their lifetimes, which would smooth peaks and dips, are left out.", "A reflectance is a flat surface's at normal incidence, and the colour is that of its mirror reflection in daylight. They and ε are means over polarisations. The film is free-standing and has that mean ε, and the sunlight is AM1.5G. The sphere is far smaller than the wavelength, and a value for a range is a mean over photon energy. The dip is the lowest clear local minimum from 390 to 750 nm, and its place is only rough.", "The lowest plasmon is taken as the first energy at which ε₁ rises through zero with an ε₂ under 2, or under 5 if that zero is sharp. The strongest peak of energy loss can lie far higher. Over 8 eV ε₁ often grazes zero, so the plasmon can be many eV wide, and another zero could have counted. Its energy hasn't been tested against measurement."], "values": {"unscreened_plasma_energy_of_free_electrons_eV": 1.54, "lowest_plasmon_eV": 12.57, "interband_onset_eV": null, "reflectance_percent": {"450 nm": 62, "550 nm": 58, "633 nm": 54, "650 nm": 54}, "permittivity_at_633_nm": {"ε1": 1.1, "ε2": 21}, "dip_in_reflectance": {"wavelength_nm": 740, "reflectance_percent": 52}, "interband_ε2": {"0.5 eV": 62, "0.75 eV": 38, "1 eV": 29, "1.25 eV": 26, "1.5 eV": 22, "2 eV": 21, "3 eV": 7.4, "5 eV": 8.4}, "colour_CIELAB": {"L*": 80, "a*": -2, "b*": -4, "C*": 4}, "sunlight_absorbed_by_an_opaque_piece_percent": 43, "daylight_through_a_10_nm_film_percent": 21, "absorption_of_a_small_sphere_in_water_um2_per_um3": {"400 to 700 nm": 18, "700 to 1350 nm": 5.7}, "mean_interband_ε2_from_800_to_2500_nm": 33}, "structure": {"cell": {"a": 13.526}, "sites": [["Y", "16e", 0.1069, 0.1069, 0.1069], ["Y", "24f", 0.3141, 0, 0], ["Y", "24g", 0.5585, 0.25, 0.25], ["Pt", "16e", 0.8943, 0.8943, 0.8943], ["Zn", "16e", 0.3293, 0.3293, 0.3293]], "relaxed_in": "r²SCAN", "starting_structure": "a calculated one from the Alexandria database"}, "ground_state": {"method": "r²SCAN", "program": "dft", "energy_above_hull_meV_per_atom": 26, "magnetic_order": "none"}, "notes_on_the_results": {"notes": ["The mean ε₁ first rises through zero at 0.91 eV, but with an ε₂ of 30 that is too damped to count as a plasmon. The lowest zero that is sharp, or has little loss, is the plasmon at 12.57 eV.", "Up to 8 eV, the mean ε₂ of the transitions between bands has local peaks of 7.7 at 4.0 eV and 8.4 at 5.0 eV. It is already over 1 at 0.3 eV, the lowest energy that is looked at, so no onset is given. A clear window, in which it stays under 1 just above the plasmon, is looked for only where the plasmon lies under 5 eV.", "Between 0.5 and 5 eV, a small sphere of it in water absorbs with its most prominent peak at 4.32 eV, where its cross-section for each volume is 61 μm² per μm³ and ε is −0.57 + 6.1i. The sphere's plasmon needs ε₁ near −3.5 and a small ε₂."]}, "run_times": {"this_property": ["r²SCAN single point with independent-particle optics (24 atoms, 5×5×5 k-mesh, 419 bands, k·p interpolation between the k-points): 7.3 min on 4 vCPUs (Intel Xeon)."]}}